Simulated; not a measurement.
{"formula": "RbBi2", "space_group": "Fd-3m", "property": "cell", "units": {"volume": "Å³ per atom", "a": "Å"}, "notes": ["A calculated cell leaves out zero-point and thermal expansion, unless its method names them.", "The starting structure is a calculated one from the Materials Project, with 6 atoms in the primitive cell.", "A method without structure_from relaxed the crystal itself. Its time sums all of its runs on this crystal, with any search of magnetic orders. A method with structure_from starts from that ground state, whose runs its time leaves out, and so does one with relaxed_again_from, which then relaxes the crystal by its own method. Runs on elements and free atoms, which many crystals share, are mostly left out too. Machines differ, so like runs' times can differ severalfold. K-points are counted before symmetry."], "calculated": {"the local density approximation": [{"method": "LDA", "program": "our DFT code", "values": {"volume": 34.34, "a": 9.376}, "vCPU_hours": 0.04, "longest_run": "Our DFT code, LDA single point with band energies (6 atoms, 432 k-points, bands at 45 k-points): 8 s on 4 vCPUs (AMD EPYC)"}], "GGAs": [{"method": "AM05", "program": "VASP 6.6.1", "values": {"volume": 36.09, "a": 9.532}}, {"method": "BLYP", "program": "our DFT code", "values": {"volume": 41.22, "a": 9.964}, "vCPU_hours": 0.12, "longest_run": "Our DFT code, BLYP single point (12 atoms, 64 k-points, spin-polarised, light settings): 20 s on 4 vCPUs (Intel Xeon)"}, {"method": "PBE", "program": "our DFT code", "values": {"volume": 38.09, "a": 9.705}, "vCPU_hours": 0.088, "longest_run": "Our DFT code, PBE single point (12 atoms, 108 k-points, spin-polarised, light settings): 14 s on 4 vCPUs (AMD EPYC)"}, {"method": "PBEsol", "program": "our DFT code", "values": {"volume": 35.92, "a": 9.517}, "vCPU_hours": 0.043, "longest_run": "Our DFT code, PBEsol relaxation (6 atoms, 432 k-points, 4 steps): 7 s on 4 vCPUs (AMD EPYC)"}, {"method": "revPBE", "program": "our DFT code", "values": {"volume": 39.59, "a": 9.831}, "vCPU_hours": 0.11, "longest_run": "Our DFT code, revPBE single point (12 atoms, 108 k-points, spin-polarised, light settings): 18 s on 4 vCPUs (AMD EPYC)"}, {"method": "RPBE", "program": "our DFT code", "values": {"volume": 40.03, "a": 9.868}, "vCPU_hours": 0.089, "longest_run": "Our DFT code, RPBE single point (12 atoms, 64 k-points, spin-polarised, light settings): 12 s on 4 vCPUs (AMD EPYC)"}], "GGAs with dispersion forces": [{"method": "BEEF-vdW", "program": "VASP 6.6.1", "values": {"volume": 39.32, "a": 9.809}}, {"method": "optB86b-vdW", "program": "VASP 6.6.1", "values": {"volume": 36.34, "a": 9.554}}, {"method": "optB88-vdW", "program": "VASP 6.6.1", "values": {"volume": 37.06, "a": 9.617}}, {"method": "PBE+D3", "program": "our DFT code", "values": {"volume": 36.24, "a": 9.545}, "vCPU_hours": 0.042, "longest_run": "Our DFT code, PBE+D3 single point with band energies (6 atoms, 432 k-points, bands at 45 k-points): 7 s on 4 vCPUs (AMD EPYC)"}, {"method": "rev-vdW-DF2", "program": "VASP 6.6.1", "values": {"volume": 36.58, "a": 9.575}}, {"method": "revPBE+D3", "program": "our DFT code", "values": {"volume": 35.91, "a": 9.517}, "vCPU_hours": 0.043, "longest_run": "Our DFT code, revPBE+D3 relaxation (6 atoms, 432 k-points, 4 steps): 7 s on 4 vCPUs (AMD EPYC)"}, {"method": "rVV10", "program": "VASP 6.6.1", "values": {"volume": 38.02, "a": 9.699}}, {"method": "vdW-DF-cx", "program": "VASP 6.6.1", "values": {"volume": 35.82, "a": 9.508}}, {"method": "vdW-DF2", "program": "VASP 6.6.1", "values": {"volume": 41.25, "a": 9.967}}, {"method": "vdW-DF3-opt2", "program": "VASP 6.6.1", "values": {"volume": 36.35, "a": 9.555}}], "meta-GGAs": [{"method": "LAK", "program": "VASP 6.6.1", "values": {"volume": 39.66, "a": 9.837}}, {"method": "MS2", "program": "VASP 6.6.1", "values": {"volume": 35.66, "a": 9.494}}, {"method": "revTPSS", "program": "VASP 6.6.1", "values": {"volume": 36.26, "a": 9.547}}, {"method": "r²SCAN", "program": "our DFT code", "values": {"volume": 37.19, "a": 9.628}, "vCPU_hours": 0.094, "longest_run": "Our DFT code, r²SCAN single point with band energies (6 atoms, 432 k-points, bands at 45 k-points): 18 s on 4 vCPUs (Intel Xeon)"}, {"method": "r²SCAN", "program": "VASP 6.6.1", "values": {"volume": 36.9, "a": 9.603}}, {"method": "r²SCAN+D3", "program": "our DFT code", "values": {"volume": 36.31, "a": 9.551}, "vCPU_hours": 0.07, "longest_run": "Our DFT code, r²SCAN+D3 relaxation (6 atoms, 6×6×6 k-mesh, spin-polarised, 4 steps): 10 s on 4 vCPUs (AMD EPYC)"}, {"method": "r²SCAN+D4", "program": "our DFT code", "values": {"volume": 36.71, "a": 9.586}, "vCPU_hours": 0.069, "longest_run": "Our DFT code, r²SCAN+D4 relaxation (6 atoms, 6×6×6 k-mesh, spin-polarised, 5 steps): 11 s on 4 vCPUs (AMD EPYC)"}, {"method": "r²SCAN+rVV10", "program": "our DFT code", "values": {"volume": 36.34, "a": 9.554}, "vCPU_hours": 0.16, "longest_run": "Our DFT code, r²SCAN+rVV10 relaxation (6 atoms, 6×6×6 k-mesh, spin-polarised, 4 steps): 11 s on 16 vCPUs (AMD EPYC)"}], "hybrid functionals": [{"method": "B3LYP", "program": "our DFT code", "values": {"volume": 39.64, "a": 9.835}, "vCPU_hours": 0.57, "longest_run": "Our DFT code, B3LYP relaxation (6 atoms, 4×4×4 k-mesh, 4 steps): 1.9 min on 16 vCPUs (AMD EPYC)"}, {"method": "HSE06", "program": "our DFT code", "values": {"volume": 37.26, "a": 9.634}, "vCPU_hours": 0.48, "longest_run": "Our DFT code, HSE06 relaxation (6 atoms, 4×4×4 k-mesh, 3 steps): 82 s on 16 vCPUs (AMD EPYC)"}, {"method": "HSE06+D3", "program": "our DFT code", "values": {"volume": 34.54, "a": 9.394}, "vCPU_hours": 0.4, "longest_run": "Our DFT code, HSE06+D3 relaxation (6 atoms, 4×4×4 k-mesh, 4 steps): 57 s on 16 vCPUs (AMD EPYC)"}, {"method": "HSEsol", "program": "our DFT code", "values": {"volume": 35.92, "a": 9.517}, "vCPU_hours": 0.29, "longest_run": "Our DFT code, HSEsol relaxation (6 atoms, 4×4×4 k-mesh, 4 steps): 50 s on 16 vCPUs (AMD EPYC)"}, {"method": "PBE0", "program": "our DFT code", "values": {"volume": 37.25, "a": 9.634}, "vCPU_hours": 0.29, "longest_run": "Our DFT code, PBE0 relaxation (6 atoms, 4×4×4 k-mesh, 3 steps): 48 s on 16 vCPUs (AMD EPYC)"}, {"method": "r²SCAN0", "program": "our DFT code", "values": {"volume": 36.9, "a": 9.603}, "vCPU_hours": 0.32, "longest_run": "Our DFT code, r²SCAN0 relaxation (6 atoms, 4×4×4 k-mesh, 3 steps): 57 s on 16 vCPUs (Intel Xeon)"}, {"method": "r²SCANh", "program": "our DFT code", "values": {"volume": 37.28, "a": 9.636}, "vCPU_hours": 0.36, "longest_run": "Our DFT code, r²SCANh relaxation (6 atoms, 4×4×4 k-mesh, 3 steps): 63 s on 16 vCPUs (Intel Xeon)"}]}, "without_a_value": [{"methods": ["SCAN in VASP"], "why": "Our set-up doesn't run it."}, {"methods": ["OFR2 in VASP"], "why": "Our set-up doesn't run it."}]}